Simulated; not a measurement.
{"formula": "In2Sn5", "space_group": "R-3m", "property": "orbital make-up of the electronic states", "method": {"name": "r²SCAN, with Löwdin's projections of the states", "program": "our DFT code", "known_error": "In our tests on 61 crystals, our DFT code and VASP agreed within 0.05 eV on a centre and 1 point on a share nine times in ten, but another choice of orbitals often changes a share by 10 to 60% of itself, and typically moves a centre by 0.1 eV, or by 0.3 for an early metal's d and 0.7 for a metal's p."}, "notes": ["Our DFT code projects the states on free atoms' orbitals, made orthogonal by Löwdin's method, and our own script averages over energy, so counts and shares are approximate.", "A shell's centre is the mean energy of the middle 80% of its filled states, over all its element's atoms, and its marks are the means around their 10% and 90% points. Its count includes its share of the bonds, so a formally empty shell has one too.", "Energies are from the Fermi level, and states are counted down to −17 eV. A shell may have gaps between its marks, so its centre is a mean and needn't be a level. Weight in a distant band can pull a mark far out, and the centre too.", "Densities of states are of both spins, and are converged to about 5%, except beside narrow peaks and in dips. Those at the Fermi level are averaged over about 0.1 eV, so beside a steep edge they take in its tail.", "The rest of the states lies in shells that aren't named, such as most elements' outer s, or in no orbital, as between the atoms.", "These states are calculated without spin–orbit coupling, which would split In 5p and Sn 5p.", "The remaining notes are on the crystal's structure and ground state.", "r²SCAN puts grey tin, the reference for Sn, about 0.1 eV per atom too far below white tin, the metal (against the real difference in Mehl et al., arXiv:2010.07168). So a metal's formation energy can be about 0.1 eV too high for each Sn atom, as our fit to measured intermetallics also finds, with a wide scatter. That changes its energy above the hull only where elemental Sn is a competing phase."], "values": {"filled_shells": {"In 5s": {"electrons_per_atom": 1.4, "centre_eV": -4.42, "lower_mark_eV": -8.2, "upper_mark_eV": -1.1}, "In 5p": {"electrons_per_atom": 1.6, "centre_eV": -4.0, "lower_mark_eV": -9.1, "upper_mark_eV": -0.5}, "Sn 5s": {"electrons_per_atom": 1.7, "centre_eV": -6.49, "lower_mark_eV": -9.9, "upper_mark_eV": -1.9}, "Sn 5p": {"electrons_per_atom": 2.3, "centre_eV": -3.2, "lower_mark_eV": -8.2, "upper_mark_eV": -0.5}}, "states_at_the_fermi_level_per_eV_per_atom": 0.52, "mean_states_per_eV_per_atom_in_ranges_from_the_fermi_level": {"−1.5 to 0 eV": 0.49, "−0.3 to 0 eV": 0.52, "0 to 0.3 eV": 0.51, "0 to 1.5 eV": 0.54}, "shares_at_the_fermi_level_percent": {"Sn 5p": 61, "In 5p": 20, "Sn 5s": 11, "In 5s": 6, "the rest": 3}, "states_at_the_fermi_level_per_eV_per_atom_of_its_element": {"In 5s": 0.11, "In 5p": 0.35, "Sn 5s": 0.077, "Sn 5p": 0.44}}, "structure": {"cell": {"a": 5.339, "c": 22.969}, "sites": [["In", "6c", 0, 0, 0.1417], ["Sn", "3a", 0, 0, 0], ["Sn", "6c", 0, 0, 0.2848], ["Sn", "6c", 0, 0, 0.4248]], "relaxed_in": "r²SCAN", "starting_structure": "a calculated one from the Alexandria database"}, "ground_state": {"method": "r²SCAN", "program": "our DFT code", "energy_above_hull_meV_per_atom": 179, "magnetic_order": "none"}, "notes_on_the_results": {"notes": ["Within 1.5 eV of the Fermi level the density of states, per eV and atom and averaged over about 0.1 eV, is highest (0.59) at +0.55 eV. Within 1.5 eV of the Fermi level it is lowest (0.41) at −0.95 eV."]}, "run_times": {"this_property": ["Our DFT code, r²SCAN single point with density of states (7 atoms, 8×8×8 k-mesh, 15×15×15 k-mesh for the density of states): 19 s on 16 vCPUs (AMD EPYC)."]}}